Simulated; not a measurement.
{"formula": "SrCaZn2Sn2", "space_group": "P-3m1", "property": "relaxed structure and formation energy", "method": {"name": "r²SCAN", "program": "dft", "known_error": "On alloys and other crystals with few anions or none in our tests, it missed measured formation enthalpies by 0.05 eV per atom and volumes by 1.5% on average. Its competing phases and elements may have used any of our builds. Put on one zero, their energies agreed within 0.13 meV per atom in nine of ten, but about one magnetic run in fifty ended in another state."}, "notes": ["The values with spin–orbit coupling rest on a further run, with no atom moved. All the others leave it out.", "The hull is built from a list of measured and predicted phases of these elements, in the same method. Most of those were relaxed by a learned potential and then loosely by DFT, which in a few left the potential's cell as it was.", "The states at the Fermi level are averaged over about 0.1 eV.", "The formation energy is relative to fcc Sr (ferromagnetic in r²SCAN, unlike the real metal; the moments lower that metal by about 8 meV per Sr atom), fcc Ca, hcp Zn and grey Sn.", "Our list of phases has no other structure of this formula, so none was compared.", "r²SCAN puts grey tin, the reference for Sn, about 0.1 eV per atom too far below white tin, the metal (against the real difference in Mehl et al., arXiv:2010.07168). So a metal's formation energy can be about 0.1 eV too high for each Sn atom, as our fit to measured intermetallics also finds, with a wide scatter. That changes its energy above the hull only where elemental Sn is a competing phase."], "values": {"formation_energy_eV_per_atom": -0.595, "energy_above_hull_meV_per_atom": 10, "cohesive_energy_eV_per_atom": 2.82, "band_gap_eV": 0.0, "states_at_fermi_level_per_eV_per_atom": 0.1, "unenhanced_sommerfeld_coefficient_mJ_per_K2_per_mol_of_atoms": 0.24, "density_g_per_cm3": 5.17, "volume_Å3_per_atom": 26.56, "magnetic_order": "none", "formation_energy_with_spin_orbit_eV_per_atom": -0.596, "band_gap_with_spin_orbit_eV": 0.0, "states_at_fermi_level_with_spin_orbit_per_eV_per_atom": 0.11, "dimensions_of_bonding": 3, "is_polar": false, "nearest_neighbours_Å": {"Zn–Sn": 2.65, "Ca–Zn": 3.3, "Sr–Sn": 3.5}, "neighbours": {"Sr": "6 Sn at 3.50 Å and 6 Zn at 3.58 Å", "Ca": "6 Zn at 3.30 Å and 6 Sn at 3.38 Å", "Zn": "3 Sn at 2.65 Å, 3 Ca at 3.30 Å and 3 Sr at 3.58 Å", "Sn": "3 Zn at 2.65 Å, 3 Ca at 3.38 Å and 3 Sr at 3.50 Å"}, "lowest_mixture_of_other_formulas": [{"formula": "CaZnSn", "space_group": "P6_3mc", "share_of_atoms": 0.5, "formation_energy_eV_per_atom": -0.59, "structure_is_from": "the Materials Project"}, {"formula": "SrZnSn", "space_group": "P6_3/mmc", "share_of_atoms": 0.5, "formation_energy_eV_per_atom": -0.62, "structure_is_from": "the Materials Project"}], "energy_above_that_mixture_meV_per_atom": 10}, "structure": {"cell": {"a": 4.578, "c": 8.783}, "sites": [["Sr", "1a", 0, 0, 0], ["Ca", "1b", 0, 0, 0.5], ["Zn", "2d", "1/3", "2/3", 0.2745], ["Sn", "2d", "1/3", "2/3", 0.7394]], "relaxed_in": "r²SCAN", "before_relaxation": {"source": "a calculated one from the Open Quantum Materials Database", "space_group": "P3m1", "cell": {"a": 4.723, "c": 7.951}, "sites": [["Sr", "1a", 0, 0, 0], ["Ca", "1a", 0, 0, 0.496], ["Zn", "1b", "1/3", "2/3", 0.3171], ["Zn", "1c", "2/3", "1/3", 0.7778], ["Sn", "1b", "1/3", "2/3", 0.7097], ["Sn", "1c", "2/3", "1/3", 0.236]]}}, "notes_on_the_results": {"notes": ["DFT reaches this structure both by itself and after a learned potential has taken the relaxation's first steps. No distortion of lower symmetry was looked for, except any that an order of spins or orbitals brings, so the crystal may be unstable against one.", "The crystal's relaxation began in space group P3m1 with 6 atoms in the primitive cell, and ended within 0.03 Å of the higher symmetry of space group P-3m1.", "No lower state came from starting with parallel spins.", "It has no gap, as the valence and conduction bands overlap, by at least 0.43 eV.", "With spin–orbit coupling it has no gap, as the valence and conduction bands overlap by at least 0.58 eV. Without it there is none, as they overlap by at least 0.43 eV. The two overlaps come from different k-points, so a change in them needn't all be the coupling's."]}, "run_times": {"relaxation_and_ground_state": ["The learned potential PET-MAD, first guess at the structure, which DFT may not use (6 atoms): 18 s on 4 vCPUs (Intel Xeon).", "r²SCAN single point, 5 runs (6 atoms): from 8 s (243 k-points, light settings) to 12 s (243 k-points, spin-polarised, light settings) on 4 vCPUs (AMD EPYC), summing to 50 s.", "r²SCAN relaxation, 3 runs (6 atoms): from 6 s (108 k-points, 2 steps) to 20 s (288 k-points, 7 steps) on 4 vCPUs (AMD EPYC), summing to 42 s.", "r²SCAN relaxation (6 atoms, 726 k-points, 4 steps): 15 s on 16 vCPUs (AMD EPYC).", "r²SCAN single point with band energies, 2 runs (6 atoms, 375 k-points): 11 s (bands at 11 k-points) and 19 s (bands at 178 k-points) on 4 vCPUs (AMD EPYC).", "r²SCAN single point with band energies (6 atoms, 375 k-points, bands at 574 k-points): 10 s on 16 vCPUs (AMD EPYC).", "r²SCAN single point with density of states (6 atoms, 196 k-points, 1,568-point k-mesh for the density of states): 14 s on 4 vCPUs (AMD EPYC).", "r²SCAN+SOC single point with density of states (6 atoms, 196 k-points, 1,568-point k-mesh for the density of states): 21 s on 16 vCPUs (AMD EPYC).", "r²SCAN+SOC single point with band energies (6 atoms, 196 k-points, bands at 10 k-points): 8 s on 16 vCPUs (AMD EPYC).", "Together these used 25 vCPU-minutes."]}}